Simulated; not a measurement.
{"formula": "C3H7CoNO7", "space_group": "P2_12_12_1", "property": "refractive index and optical absorption", "method": {"name": "r²SCAN+U+rVV10 by independent particles, moved to HSE06's gap, without excitons, local fields, phonons or spin–orbit coupling", "program": "dft", "known_error": "We have no test on magnets, and in our tests on 54 other crystals with direct gaps over 1.2 eV, it missed the refractive index measured below the gap by 3% on average."}, "notes": ["In a magnet one shift for all transitions is crude, and those within an ion's own shell, which colour many such crystals, are missing.", "The onsets share the error of HSE06's gap. In our tests on 44 magnetic insulators of 3d metals, HSE06 missed the measured gap, mostly an edge of absorption, by 0.7 eV on average, and was usually too wide.", "Coordinates of k are in the reciprocal axes of the conventional cell.", "The remaining notes are on the crystal's structure and ground state.", "In our tests on oxides, the gap in r²SCAN with a U missed measured ones by 0.5 eV on average, and was about as often too wide as too narrow.", "r²SCAN+U+rVV10 can choose the wrong magnetic order, or give one to a crystal that really has none."], "values": {"refractive_index_at_long_wavelengths": 1.57, "electronic_permittivity": 2.46, "refractive_index_at_589_nm": 1.59, "refractive_index_at_589_nm_by_polarisation": {"along a": 1.6, "along b": 1.6, "along c": 1.56}, "birefringence_at_long_wavelengths": 0.042, "birefringence_at_589_nm": 0.046, "abbe_number": 48, "onset_of_direct_absorption_at_1_per_μm_eV": 4.86, "onset_above_band_gap_eV": 0.06, "onset_of_direct_absorption_at_10_per_μm_eV": 6.1, "direct_absorption_at_589_nm_per_μm": 0, "efficiency_of_an_ideal_solar_cell_0.5_μm_thick_by_direct_absorption_percent": 0.0}, "structure": {"cell": {"a": 7.638, "b": 7.727, "c": 12.762}, "sites": [["N", "4a", -0.0008, 0.134, 0.2683], ["H", "4a", 0.0471, 0.659, 0.719], ["H", "4a", 0.0587, 0.1029, 0.3391], ["H", "4a", 0.092, 0.7313, 0.2193], ["H", "4a", 0.0933, 0.1737, 0.2137], ["H", "4a", 0.0935, 0.8091, 0.0402], ["H", "4a", 0.205, 0.5281, 0.2909], ["H", "4a", 0.2317, 0.7109, 0.4664], ["Co", "4a", 0.0606, 0.9931, 0.5864], ["C", "4a", 0.078, 0.2227, 0.7636], ["C", "4a", 0.1848, 0.2777, 0.0363], ["C", "4a", 0.1815, 0.7856, 0.973], ["O", "4a", 0.043, 0.3578, 0.0401], ["O", "4a", 0.0848, 0.4867, 0.2735], ["O", "4a", 0.1054, 0.3683, 0.8054], ["O", "4a", 0.1443, 0.6681, 0.9096], ["O", "4a", 0.1857, 0.1184, 0.4643], ["O", "4a", 0.1851, 0.1483, 0.7039], ["O", "4a", 0.2398, 0.182, 0.1098]], "relaxed_in": "r²SCAN+U+rVV10 (U = 2.3 eV on Co)", "starting_structure": "a measured one from the Crystallography Open Database"}, "ground_state": {"method": "r²SCAN+U+rVV10", "program": "dft", "energy_above_hull_meV_per_atom": 222, "magnetic_order": "antiferromagnetic"}, "notes_on_the_results": {"notes": ["Every transition is moved up by 1.10 eV, which makes the least direct gap 4.80 eV, as in HSE06. That is also its band gap.", "The transition across r²SCAN+U+rVV10's least direct gap, at the zone-boundary point k = (0, 0.5, 0), is forbidden or nearly so: its Kane energy 2|p|²/m is under 0.01 eV. The first transition at that point whose mean Kane energy is 1 eV or more lies 2.70 eV higher.", "Some polarisation reaches 1 per μm at 4.83 eV, and each has done so by 5.05 eV. But they don't all reach it at once until 5.56 eV. By axis, it is first reached at 4.83 eV along a, 5.04 eV along b and 4.95 eV along c.", "Up to 12 eV, the mean ε₂, smoothed by 0.1 eV, has peaks of 0.96 at 6.4 eV, 2.2 at 7.9 eV and 2.1 at 11.3 eV."]}, "run_times": {"this_property": ["HSE06 single point with band energies (76 atoms, 8 k-points, bands at 4 k-points, spin-polarised): 4.1 min on 32 vCPUs (Intel Xeon).", "r²SCAN+U+rVV10 single point with independent-particle optics (76 atoms, 75 k-points, 369 bands, k·p interpolation between the k-points, spin-polarised): 11 min on 16 vCPUs (Intel Xeon).", "r²SCAN+U+rVV10 single point with independent-particle optics (76 atoms, 75 k-points, 1 k-point for the optics, 134 empty bands, spin-polarised): 15 min on 16 vCPUs (Intel Xeon).", "Together these used 9.2 vCPU-hours."]}}